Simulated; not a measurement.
{"formula": "Na2AgPaSe4", "space_group": "P2/m", "property": "refractive index and optical absorption", "method": {"name": "r²SCAN+rVV10 by independent particles, moved to HSE06's gap, without excitons, local fields, phonons or spin–orbit coupling", "program": "dft", "known_error": "In our tests on 54 crystals with direct gaps over 1.2 eV, it missed the refractive index measured below the gap by 3% on average, while Abbe numbers were about a quarter too high, and absorption near the edge was often only half the measured."}, "notes": ["The onsets share the error of HSE06's gap. In our three tests on gaps that end in an empty f level, HSE06 without spin–orbit coupling lay 0 to 1.1 eV above the measured optical gap.", "Coordinates of k are in the reciprocal axes of the conventional cell.", "The remaining notes are on the crystal's structure and ground state.", "Few compounds of Pa have been made, so a missing competing phase is likelier than usual.", "r²SCAN+rVV10 puts Cu's and Ag's filled d levels too high, so such a compound's gap is typically 0.6 to 1.1 eV too narrow, and can close.", "With spin–orbit coupling a gap in r²SCAN+rVV10 is usually too narrow, so it needn't be nearer the real one than the gap without."], "caution": "Some of these results are doubtful; see the notes after them.", "values": {"refractive_index_at_long_wavelengths": 2.66, "electronic_permittivity": 7.1, "refractive_index_at_589_nm": 2.98, "refractive_index_at_589_nm_by_polarisation": {"along b": 2.37, "nearly perpendicular to the ab plane": 2.66, "at 6° from a": 3.79}, "birefringence_at_long_wavelengths": 0.433, "birefringence_at_589_nm": 1.415, "abbe_number": null, "onset_of_direct_absorption_at_1_per_μm_eV": 1.6, "onset_above_band_gap_eV": 0.21, "onset_of_direct_absorption_at_10_per_μm_eV": 1.9, "direct_absorption_at_589_nm_per_μm": 17, "efficiency_of_an_ideal_solar_cell_0.5_μm_thick_by_direct_absorption_percent": 28.3}, "structure": {"cell": {"a": 6.777, "b": 4.189, "c": 7.265, "beta": 108.7}, "sites": [["Na", "1a", 0, 0, 0], ["Na", "1e", 0.5, 0.5, 0], ["Ag", "1f", 0, 0.5, 0.5], ["Pa", "1g", 0.5, 0, 0.5], ["Se", "2m", 0.2571, 0, 0.7314], ["Se", "2n", 0.2635, 0.5, 0.2682]], "relaxed_in": "r²SCAN+rVV10", "starting_structure": "a calculated one from the Alexandria database"}, "ground_state": {"method": "r²SCAN+rVV10", "program": "dft", "energy_above_hull_meV_per_atom": 37, "magnetic_order": "none"}, "notes_on_the_results": {"notes": ["Every transition is moved up by 0.83 eV, which makes the least direct gap 1.39 eV, as in HSE06. That is also its band gap.", "The transition across r²SCAN+rVV10's least direct gap, at the zone-boundary point k = (0.5, 0.5, −0.5), is weak: its Kane energy 2|p|²/m is 0.04 eV, as a mean over polarisations. No transition at that point up to 3.0 eV higher has a mean Kane energy of 1 eV.", "Some polarisation reaches 1 per μm at 1.42 eV, and at 1.81 eV all of them do, a spread of 0.39 eV. The first polarisation lies at 18° from a and the last perpendicular to the ab plane, 74° apart.", "Up to 8 eV, the mean ε₂, smoothed by 0.1 eV, has peaks of 4.4 at 2.4 eV, 7.5 at 5.2 eV and 7.6 at 6.9 eV.", "Light of 589 nm lies above the direct gap, so the index there is the real part of a complex one, which we haven't tested and which can change fast with the wavelength. The mean index doesn't rise from 656 nm to 486, where it is 3.16 and 2.54, so it has no Abbe number.", "Sunlight (AM1.5G) offers 33.4 mA/cm² above the band gap of 1.39 eV, of which a film 500 nm thick on a mirror, with no reflection at its front, absorbs 28.2. With only the radiative loss of a perfect absorber with that gap, a film's efficiency would be 28.3%. That is as uncertain as the absorption near the edge.", "The shift exceeds the gap that it corrects, so the strength of the absorption near the edge is uncertain. If p, d or f levels of Pa form a band edge, spin–orbit coupling mixes them, which can brighten a weak or forbidden transition, though not one that parity forbids, and can shrink the spread between polarisations. r²SCAN+rVV10 misplaces the f levels of Pa, so the transitions from or to them are unreliable.", "Spin–orbit coupling, which is left out, narrows the least direct gap by 0.16 eV, and may move the onsets by as much."]}, "run_times": {"this_property": ["HSE06 single point with band energies (8 atoms, 80 k-points, bands at 5 k-points): 2.0 min on 16 vCPUs (Intel Xeon).", "r²SCAN+rVV10 single point with independent-particle optics (8 atoms, 168 k-points, 84-point k-mesh for the optics, 106 bands, k·p interpolation between the k-points): 2.2 min on 4 vCPUs (Intel Xeon).", "r²SCAN+rVV10 single point with independent-particle optics (8 atoms, 168 k-points, 1 k-point for the optics, 25 empty bands): 68 s on 4 vCPUs (Intel Xeon).", "Together these used 45 vCPU-minutes."]}}